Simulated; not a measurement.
{"formula": "Y2Ni5Zn5", "space_group": "Pmmm", "property": "plasma frequency and Fermi velocity", "method": {"name": "r²SCAN", "program": "The DFT code and BoltzTraP2 26.3.1", "known_error": "In our tests on 28 metals, its plasma frequencies missed the measured ones by 13% in the median and were mostly too high, most of all in the magnets Fe and FeSn, at 1.7 and 2.6 times the measured."}, "notes": ["BoltzTraP2 interpolated the bands from 1368 irreducible k-points. The sums over the Fermi surface are at 300 K, without spin–orbit coupling. The plasma frequency is Drude's, unscreened. All electrons are taken to have one mean free path λ, which isn't calculated. Correlations that make electrons heavier are left out."], "values": {"plasma_frequency_eV": 4.64, "rms_fermi_velocity_1e5_m_per_s": 4.78, "resistivity_times_mean_free_path_1e-16_ohm_m2": 11.7, "lowest_plasma_frequency_eV": 3.24, "highest_plasma_frequency_eV": 6.57, "resistivity_times_mean_free_path_along_best_axis_1e-16_ohm_m2": 6.47, "resistivity_times_mean_free_path_along_worst_axis_1e-16_ohm_m2": 20.1}, "structure": {"cell": {"a": 3.903, "b": 5.121, "c": 8.831}, "sites": [["Y", "1a", 0, 0, 0], ["Y", "1g", 0, 0.5, 0.5], ["Ni", "1d", 0.5, 0, 0.5], ["Ni", "4v", 0.5, 0.2473, 0.2517], ["Zn", "1f", 0.5, 0.5, 0], ["Zn", "2q", 0, 0, 0.3335], ["Zn", "2r", 0, 0.5, 0.1764]], "relaxed_in": "r²SCAN", "starting_structure": "a calculated one from the Alexandria database"}, "ground_state": {"method": "r²SCAN", "program": "dft", "energy_above_hull_meV_per_atom": 36, "magnetic_order": "none"}, "notes_on_the_results": {"notes": ["The plasma frequency is 6.57 eV along a, 3.31 along c and 3.24 along b, with a root mean square of 4.64. On their own k-mesh, these sums have 0.53 states per eV and atom at the Fermi level.", "The resistivity times λ is 6.47 × 10⁻¹⁶ Ω m² along a, 19.5 along b and 20.1 along c, with a harmonic mean of 11.7.", "The remaining notes are on the crystal's structure and ground state.", "Another structure of this formula, one built by analogy with a form of Dy₂Ni₅Zn₅, in space group Pmmm too but with its atoms arranged differently, lies 35 meV per atom below the crystal."]}, "run_times": {"this_property": ["r²SCAN single point with band energies, 8 runs (12 atoms, 252 k-points): from 12 s (bands at 90 k-points) to 64 s (bands at 684 k-points) on 16 vCPUs (Intel Xeon), summing to 4.2 min.", "BoltzTraP2, band interpolation and Boltzmann transport, 4 runs (12 atoms, 9 bands): from 4 s (90 irreducible k-points) to 11 s (1,368 irreducible k-points) on 4 vCPUs (AMD EPYC), summing to 24 s.", "Together these used 68 vCPU-minutes."]}}